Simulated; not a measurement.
{"formula": "LiNb6Cl19", "space_group": "Pmma", "property": "point defect", "of": {"defect": "S on Cl's site", "site": ["Cl", "4j", 0.1547, 0.5, 0.9345]}, "method": {"name": "r²SCAN+rVV10 supercell at one k-point, searched from several starting structures in PBEsol, corrected for its size, and set against HSE06's band edges", "program": "VASP 6.6.1, with our DFT code for the band edges and the permittivity, and pydefect 0.10.1 for the correction", "known_error": "Twenty-four acceptors' levels were 0.26 eV from measured ones on average, and mostly too deep; formation energies were 0.5 eV off for Schottky and Frenkel pairs, nearly all in halides, and a like calculation of neutral oxygen vacancies was 0.8 eV off."}, "notes": ["Charges from +1 to −1 were calculated, in a supercell of 104 atoms whose images lie 9.3 Å apart. There, at one mean-value k-point, away from Γ, VASP relaxed ten defect structures with PBEsol, and then, with r²SCAN+rVV10, the best at each charge that the defect held. A relaxation stops, often at its first step in the second functional, once it is predicted to gain under 4 meV more in the first or 8 meV in the second, and that gain is counted. One that runs out of steps may have up to 50 meV left. The size correction (after Kumagai and Oba) uses a static permittivity of 4.1 to 7.5 by axis. Of three sites it is on the one that is lowest at a charge of −1, by 0.55 and 1.39 eV in PBEsol. Its other charges were started only there, and on another site its levels may differ. Of the eight sites that Cl has, only three were calculated."], "caution": "Some of these results are doubtful; see the notes after them.", "values": {"host_band_gap_eV": 1.68, "stable_charges": [1, 0, -1], "transition_levels": [{"charges": "+1/0", "above_valence_band_eV": 0.19, "below_conduction_band_eV": 1.49}, {"charges": "0/-1", "above_valence_band_eV": 1.07, "below_conduction_band_eV": 0.61}], "formation_energy_with_fermi_level_at_valence_band_top_eV": {"+1": 0.24, "0": 0.43, "-1": 1.5}, "formation_energy_with_fermi_level_in_mid_gap_eV": 0.43, "growth_for_these_energies": {"favours_the_defect": "most", "chemical_potentials_from_elements_at_0_K_eV": {"S": -1.25, "Cl": -1.45}, "in_equilibrium_with": ["solid LiCl from the Materials Project", "solid NbCl₄ from the Materials Project", "solid Nb₃SCl₇ (structure by analogy)"]}, "unpaired_electrons": {"+1": 0, "0": 1, "-1": 0}, "capture_of_a_carrier": {"charge_before": -1, "captures": "hole", "zero_phonon_line_eV": 1.07, "relaxation_energy_eV": 0.27, "mean_phonon_energy_meV": 34, "huang_rhys_factor": 7.8, "classical_barrier_to_nonradiative_capture_eV": 0.6, "emission_peak_if_radiative_eV": 0.8, "emission_width_at_300_K_eV": 0.3}}, "structure": {"cell": {"a": 28.051, "b": 6.772, "c": 6.411}, "sites": [["Li", "2a", 0, 0, 0], ["Nb", "4j", 0.1893, 0.5, 0.2832], ["Nb", "8l", 0.1057, 0.2879, 0.1561], ["Cl", "2f", 0.25, 0.5, 0.5806], ["Cl", "4i", 0.0557, 0, 0.3099], ["Cl", "4i", 0.1534, 0, 0.0119], ["Cl", "4j", 0.0505, 0.5, 0.3373], ["Cl", "4j", 0.1547, 0.5, 0.9345], ["Cl", "4k", 0.25, 0.2619, 0.1356], ["Cl", "8l", 0.0552, 0.2539, 0.8573], ["Cl", "8l", 0.1507, 0.2456, 0.4795]], "relaxed_in": "r²SCAN+rVV10", "starting_structure": "a measured one from the Crystallography Open Database"}, "ground_state": {"method": "r²SCAN+rVV10", "program": "our DFT code", "energy_above_hull_meV_per_atom": 0, "magnetic_order": "none"}, "notes_on_the_results": {"notes": ["Aligned by the mean electrostatic potential, HSE06's valence-band top lies 0.39 eV below r²SCAN+rVV10's, and its conduction-band bottom 0.35 eV above r²SCAN+rVV10's, whose gap is 0.94 eV with the supercell's settings. Unless it is said below, a deep level stays put while those edges move, so its depth changes by that edge's shift.", "At a charge of −1, it has 3 Nb at 2.39 Å, where Cl had 3 Nb at 2.44 Å. At a charge of 0, with one unpaired electron and 55% of the atoms' spin on one Nb, it has 3 Nb at 2.38 to 2.42 Å, where Cl had 3 Nb at 2.44 Å. At a charge of +1, it has 3 Nb at 2.36 to 2.44 Å, where Cl had 3 Nb at 2.44 Å.", "At a charge of −1 the defect can capture a hole from the valence-band top, which frees 1.07 eV. The atoms then move, by 1.9 amu^½ Å in mass-weighted distance, and give 0.27 eV to phonons, so the emission peaks at 0.80 eV. By the forces that set off that motion, the phonons' mean energy is 34 meV, and so the Huang–Rhys factor is 7.8. That makes the band 0.23 eV wide at half its height in the cold, and 0.30 eV at 300 K. The two states' parabolas cross 0.60 eV up, which is the classical barrier to capture without light. Any error in HSE06's gap passes into these energies. Stiff modes rule the phonons' mean energy, so the Huang–Rhys factor is a lower bound. In our tests in GaN, this method's emission peaks were 0.15 to 0.9 eV too low.", "Cl₂ is taken as no richer than at 1000 K and 1 bar, and all else is at 0 K. With the Fermi level less than 0.18 eV below the conduction-band bottom its energy is below zero, so it would form until it had pushed the Fermi level back.", "The level (+1/0) lies inside r²SCAN's own valence band, and would leave the gap if it moved with that edge to HSE06's. Only the nearest neighbours are listed, so longer bonds may be left out.", "The remaining notes are on the crystal's structure and ground state.", "At its size, the gap in r²SCAN+rVV10 is typically 20 to 40% too narrow, by our tests, and can be under half the real one."]}, "run_times": {"this_property": ["Our DFT code, r²SCAN single point, 2 runs (52 atoms): 12 s (12 k-points) and 36 s (32 k-points) on 16 vCPUs (AMD EPYC).", "Our DFT code, r²SCAN single point with band energies, 4 runs (52 atoms): from 22 s (25 k-points, bands at 4 k-points) to 43 s (24 k-points, bands at 62 k-points) on 16 vCPUs, summing to 2.3 min.", "Our DFT code, HSE06 single point with band energies (52 atoms, 9 k-points, bands at 2 k-points): 10 min on 32 vCPUs (Intel Xeon).", "Our DFT code, r²SCAN DFPT Γ-point phonons, permittivity and Born charges with their ground state (52 atoms, 24 k-points, further k-points of its own for the field's response): 15 min on 16 vCPUs (Intel Xeon).", "pydefect, finite-size charge corrections, 11 runs: 3 to 4 s each on 4 vCPUs (AMD EPYC), summing to 38 s.", "Its runs, timed or not, include those on the perfect crystal, and any on an element, but not those behind its hull of competing phases."]}}